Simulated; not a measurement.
{"material": "amorphous As₂₃Sb₆Te₇₁", "family": "chalcogenide glasses", "design": {"Ge": 0, "As": 23, "Sb": 6, "Si": 0, "Ga": 0, "chalcogens": {"Te": 100}}, "nominal_atomic_percent": {"As": 23, "Sb": 6, "Te": 71.0}, "method": "A learned potential (a NEP fitted to r²SCAN-D3) cooled 16 melts of about 400 atoms from 1400 K at 0.5 K/ps in LAMMPS. The melts were cooled under 0.1 GPa, which was then released. The densities and neighbours are the potential's, at 300 K, over the 16 that stayed amorphous. The mean coordination counts an atom's neighbours, which lie within 1.18 times the sum of the covalent radii. The neighbours are counted in the same way. The rest are means over small cells, which the potential quenched faster. r²SCAN-D3 in the DFT code relaxed the atoms without spin, in a cell whose volume the potential had set, and HSE06 was run on the result. A gap lies between a cell's highest filled and lowest empty levels at Γ. The gap without tail states leaves about four orbitals per hundred atoms out of each band. The formation energy is from the elements' crystals, with no correction. The quench is many orders of magnitude faster than any real melt's, and the glass has no hydrogen or pores, so a deposited film may be denser or lighter. This composition may crystallise or unmix when it is really melted. In tests r²SCAN-D3 lowered the potential's resting cells by 20 to 75 meV/atom, so the potential's structures are approximate. No glass with Sb and without Ge was compared with measurements. In such selenides this potential has given Sb four Se at 2.72 Å, where measured Ge–Ga–Sb–Se glasses have three at 2.58 Å, so this network may be its artefact.", "check_against_measurements": {"summary": "This method's density was compared with 44 bulk chalcogenide glasses. It was 5% low on average and 12% low at worst, and a change between any two was off by 4.4% (root mean square). Between like glasses of one series it did no better than keeping the volume of an atom constant. The error follows the composition, for a reason that is unchecked. Ge–As–Se glasses with at most 25% Ge and at least 60% Se were 6 to 10% too light and GeS₂ 12%, while selenides with 33 to 40% Ge were within 2%, glasses with Ga within about 3%, and tellurides 0 to 5% too light. The number density is the same quantity over the known mean mass, so it has the same errors. No deposited film was compared, and nor was any gap, formation energy or coordination number.", "properties": {"density": {"bar": "met", "least_change_taken_as_resolved": "13%"}, "number density": {"bar": "met", "least_change_taken_as_resolved": "13%"}}}, "density_g_per_cm3": {"mean": 5.693, "standard_error": 0.005}, "atoms_per_nm3": {"mean": 29.778, "standard_error": 0.025}, "mean_coordination": {"mean": 2.667, "standard_error": 0.009}, "formation_energy_ev_per_atom": {"mean": 0.102, "standard_error": 0.001}, "r2scan_gap_ev": {"mean": 0.432, "standard_error": 0.052}, "r2scan_gap_without_tail_states_ev": {"mean": 0.929, "standard_error": 0.012}, "hse06_gap_ev": {"mean": 0.639, "standard_error": 0.077}, "hse06_gap_without_tail_states_ev": {"mean": 1.228, "standard_error": 0.016}, "each_glass_density_g_per_cm3": [5.7, 5.663, 5.684, 5.684, 5.672, 5.695, 5.692, 5.703, 5.732, 5.731, 5.689, 5.699, 5.691, 5.667, 5.695, 5.694], "neighbours": {"As": {"As": {"number": 0.957, "distance_angstrom": 2.512}, "Sb": {"number": 0.031, "distance_angstrom": 2.795}, "Te": {"number": 2.088, "distance_angstrom": 2.693}}, "Sb": {"As": {"number": 0.117, "distance_angstrom": 2.795}, "Te": {"number": 3.734, "distance_angstrom": 2.976}}, "Te": {"As": {"number": 0.676, "distance_angstrom": 2.693}, "Sb": {"number": 0.316, "distance_angstrom": 2.976}, "Te": {"number": 1.442, "distance_angstrom": 2.945}}}, "small_cells": {"asked": 6, "relaxed": 6, "with_hse06": 6, "whose_relaxation_ended_early": 0, "with_crystalline_order": 0}, "run_times": ["a learned potential's quench at 0.5 K/ps in LAMMPS, 4 melts to a run, 4 runs (400 atoms): 4,261 to 4,460 s each on 4 vCPUs (AMD EPYC, Intel Xeon).", "a learned potential's quench of 6 small cells in LAMMPS (82 atoms): 195 s on 4 vCPUs (AMD EPYC).", "r²SCAN-D3 relaxation, 6 runs (82 to 83 atoms): 242 to 472 s each on 16 vCPUs (AMD EPYC).", "r²SCAN-D3 single point, 6 runs (82 to 83 atoms): 11 to 26 s each on 16 vCPUs (AMD EPYC, Intel Xeon).", "HSE06 single point, 6 runs (82 to 83 atoms): 37 to 85 s each on 16 vCPUs (AMD EPYC, Intel Xeon)."]}